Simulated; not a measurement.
{"formula": "Ba2SnSb2", "space_group": "Cmc2_1", "property": "orbital make-up of the electronic states", "method": {"name": "r²SCAN+rVV10, with Löwdin's projections of the states", "program": "our DFT code", "known_error": "In our tests on 61 crystals, our DFT code and VASP agreed within 0.05 eV on a centre and 1 point on a share nine times in ten, but another choice of orbitals often changes a share by 10 to 60% of itself, and typically moves a centre by 0.1 eV, or by 0.3 for an early metal's d and 0.7 for a metal's p."}, "notes": ["Our DFT code projects the states on free atoms' orbitals, made orthogonal by Löwdin's method, and our own script averages over energy, so counts and shares are approximate.", "A shell's centre is the mean energy of the middle 80% of its filled states, over all its element's atoms, and its marks are the means around their 10% and 90% points. Its count includes its share of the bonds, so a formally empty shell has one too.", "Energies are from the valence-band top, and states are counted down to −17 eV. A shell may have gaps between its marks, so its centre is a mean and needn't be a level. Weight in a distant band can pull a mark far out, and the centre too.", "The shares of the highest filled and the lowest empty state are means over any states that are degenerate with them. Those within 0.3 eV can differ, since a flatter band nearby can outweigh that state.", "The rest of the states lies in shells that aren't named, such as most elements' outer s, or in no orbital, as between the atoms. Most metals' empty p shells aren't projected on, so their neighbours' counts and shares take in part of that weight.", "The empty d shell of Ba is projected on for the shares, and not for the counts.", "The d shell of Ba is wide enough to take in part of the neighbours' states, so its weight in the filled states can be too high.", "These states are calculated without spin–orbit coupling, which would split Ba 5p, Sb 5p and Sn 5p."], "caution": "The crystal's structure or ground state is in some doubt; see the notes after the results.", "values": {"filled_shells": {"Ba 5p": {"electrons_per_atom": 6.0, "centre_eV": -13.97, "lower_mark_eV": -14.3, "upper_mark_eV": -13.7}, "Sn 5s": {"electrons_per_atom": 1.6, "centre_eV": -7.27, "lower_mark_eV": -10.1, "upper_mark_eV": -3.0}, "Sn 5p": {"electrons_per_atom": 2.7, "centre_eV": null, "lower_mark_eV": null, "upper_mark_eV": -1.1}, "Sb 5s": {"electrons_per_atom": 1.7, "centre_eV": -8.89, "lower_mark_eV": -10.1, "upper_mark_eV": -5.9}, "Sb 5p": {"electrons_per_atom": 4.3, "centre_eV": -1.95, "lower_mark_eV": -4.4, "upper_mark_eV": -0.8}}, "shares_within_0.3_eV_of_the_valence_band_top_percent": {"Sb 5p": 63, "Ba 5d": 18, "Sn 5s": 8, "Sn 5p": 5, "Sb 5s": 1, "the rest": 4}, "shares_within_0.3_eV_of_the_conduction_band_bottom_percent": {"Ba 5d": 35, "Sn 5p": 25, "Sb 5p": 18, "Sn 5s": 8, "Sb 5s": 6, "the rest": 8}, "shares_of_the_highest_filled_state_percent": {"Sb 5p": 74, "Ba 5d": 10, "Sn 5s": 9, "Sn 5p": 3, "Sb 5s": 1, "the rest": 3}, "shares_of_the_lowest_empty_state_percent": {"Ba 5d": 36, "Sn 5p": 24, "Sb 5p": 16, "Sn 5s": 10, "Sb 5s": 6, "the rest": 9}}, "structure": {"cell": {"a": 4.597, "b": 22.332, "c": 7.39}, "sites": [["Ba", "4a", 0, 0.033, 0], ["Ba", "4a", 0, 0.1961, 0.3163], ["Sn", "4a", 0, 0.3924, 0.2031], ["Sb", "4a", 0, 0.1843, 0.7979], ["Sb", "4a", 0, 0.4197, 0.8265]], "relaxed_in": "r²SCAN+rVV10", "starting_structure": "a calculated one from the Alexandria database"}, "ground_state": {"method": "r²SCAN+rVV10", "program": "our DFT code", "energy_above_hull_meV_per_atom": 3, "magnetic_order": "none"}, "notes_on_the_results": {"notes": ["Part of Sn 5p lies far down, among the s bands, which pull its lower mark down to −8.2 eV, and can pull its centre too, which comes out at −2.96 eV, so neither is given as a value.", "The highest energy at which Ba 5p holds most of the states is −13.71 eV, and the next band begins 3.20 eV above that.", "The remaining notes are on the crystal's structure and ground state.", "In r²SCAN+rVV10, a gap as narrow as this crystal's is often half the real one, or less."]}, "run_times": {"this_property": ["Our DFT code, r²SCAN+rVV10 single point with density of states, 2 runs (10 atoms, 196 k-points, 1,152-point k-mesh for the density of states): 75 to 88 s each on 16 vCPUs (AMD EPYC).", "Of these, the runs added for the analysis of the shells (methods run: r²SCAN+rVV10) used 23 vCPU-minutes.", "Of these, the runs added for the analysis of the band edges (methods run: r²SCAN+rVV10) used 20 vCPU-minutes.", "A calculation may also rest on runs that weren't added for it."]}}